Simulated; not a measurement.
{"material": "Fm-3m Pt(100) on Fm-3m TbAs(100)", "family": "joints between two conductors", "design": {"substrate": "TbAs", "film": "Pt", "fit": 1}, "method": "One abrupt interface between two stoichiometric slabs in vacuum, at 0 K, with the film strained to the substrate. Indices are on the axes of each space group's standard setting. Each crystal was relaxed beforehand in r²SCAN+rVV10 in VASP. The learned potential PET-MAD ranked its faces and endings, and with D3 chose the arrangement, and but for magnetic metals and some other magnets set the film's thinning and inner displacements and each slab's far face, which DFT holds as they are. r²SCAN+rVV10 in our DFT code (PAW, 480 eV, dipole correction) relaxed up to 6 Å on each side of the interface, and the same atoms of each slab alone, for up to three pairs of endings. The values are those of the pair with the highest work of separation less the cost of its two cuts, which is the potential's less what the bare slabs gain in DFT.", "check_against_measurements": {"summary": "The works were compared with published values for 30 pairs. The 6 pairs of solid elements, whose values rest on estimated surface energies, were 0.27 J/m² off (root mean square), but the 24 of a metal on a carbide, nitride or boride, mostly measured as liquid drops and then raised by 28% (the median by which the solid metals' calculated surface energies exceed their liquids' measured surface tensions), were 1.3 J/m² too high on average, and their differences hardly beat predicting none (1.15 against 1.26 J/m²). The work functions of 41 faces, nearly all of elements, were 0.31 eV off, and 0.11 eV too low on average. Works between other compounds, and the distance, are unchecked. About a fifth of the library was added after this comparison: most of its magnets, ordered alloys and semimetals, every crystal of over 24 atoms, and those with Pr, Nd or a noble gas.", "properties": {"work of separation": {"bar": "missed, with an error in a change of 1.18 J/m², against a bar of 0.45 and 1.44 for predicting no change", "least_change_taken_as_resolved": "1.45 J/m²"}, "contact potential": {"bar": "missed, with an error in a change of 0.41 eV, against a bar of 0.30 and 0.82 for predicting no change", "least_change_taken_as_resolved": "0.45 eV"}}}, "known_limit": "Where our DFT code holds a lanthanide's 4f shell in the core, it uses pslibrary's PAW files with an added f projector. That projector was set by agreement with VASP, so a repeat in VASP isn't wholly independent.", "warnings": ["The 4f electrons of Tb are held in the core, as for a trivalent atom, by pslibrary's PAW files with an added f projector that was set by agreement with VASP.", "Nothing tests how far the two crystals would react in time, or whether this interface could be grown. Other faces, endings or oxygen contents can give very different values."], "caution": "Some of these results are doubtful; see the notes after them.", "substrate": {"formula": "TbAs", "space_group": "Fm-3m", "lattice_lengths_A": [5.824, 5.824, 5.824], "face": "(100)", "cells_in_the_ending": 1, "outer_planes_before_relaxing": "TbAs, TbAs at 2.9 Å", "on_the_relaxed_bare_face": "each element's outermost atom lies at a depth of 0.0 Å for As and 0.1 Å for Tb", "bare_work_function_eV": 3.98}, "film": {"formula": "Pt", "space_group": "Fm-3m", "lattice_lengths_A": [3.935, 3.935, 3.935], "face": "(100)", "cells_in_the_ending": 1, "outer_planes_before_relaxing": "Pt, Pt at 2.0 Å", "note": "The lattice lengths are the unstrained crystal's, and the bare levels the strained film's.", "bare_work_function_eV": 5.85}, "fit": "9 cells of Pt(100) on 4 of TbAs(100), with [01-1] along [011], in 67.8 Å² and 86 atoms; the film is strained by −1.3% and −1.3% in the plane and +2.2% along its normal", "values": {"work_of_separation_J_per_m2": 3.12, "shortest_distance_across_A": 2.42, "contact_potential_eV": 1.87}, "standard_errors": {}, "definitions": {"work_of_separation_J_per_m2": "The energy to part the interface into two relaxed slabs, with the film still strained.", "shortest_distance_across_A": "The shortest distance between an atom of the substrate and one of the film.", "contact_potential_eV": "The film's work function less the substrate's, on the bare faces that join."}, "search": ["the learned potential PET-MAD, with D3's dispersion, relaxed 32 placings, and has a work of separation of 2.99 J/m² for this one", "TbAs ends, before relaxing and in one cell of its face, in TbAs, TbAs at 2.9 Å", "the potential has no spin, and was given Y in place of Tb"], "other_endings": [], "bonding": "shortest distance across 2.42 Å (Pt–As, the film's atom first); contacts within 1.17 times their covalent radii and 0.7 Å of both atoms' shortest: Pt–As 13.3 per nm² at 2.42–2.60 Å, Pt–Tb 17.7 per nm² at 2.76–3.09 Å", "structure": {"cell_A": [[8.236, 0.0, 0.0], [0.0, 8.236, 0.0], [0.0, 0.0, 34.56]], "symbols": "Tb As Tb As Tb As Tb As Tb As Tb As Tb As Tb As Tb As Tb As Tb As Tb As Tb As Tb As Tb As Tb As Pt Pt Pt Pt Pt Pt Pt Pt Pt Pt Pt Pt Pt Pt Pt Pt Pt Pt Pt Pt Pt Pt Pt Pt Pt Pt Pt Pt Pt Pt Pt Pt Pt Pt Pt Pt Pt Pt Pt Pt Pt Pt Pt Pt Pt Pt Pt Pt Pt Pt Pt Pt Pt Pt", "substrate_atoms": 32, "positions_from_the_learned_potential_A": [[2.06, 2.06, 6.89], [8.24, 0.0, 6.75], [8.24, 0.0, 9.68], [2.06, 2.06, 9.71], [2.06, 2.06, 12.5], [8.22, 4.14, 12.58], [0.11, 0.11, 15.47], [2.06, 2.06, 15.19], [2.06, 6.18, 6.89], [8.24, 4.12, 6.75], [8.24, 4.12, 9.68], [2.06, 6.18, 9.71], [2.06, 6.18, 12.63], [8.22, 8.22, 12.58], [0.11, 4.01, 15.47], [2.06, 6.18, 15.55], [6.17, 2.06, 6.89], [4.12, 0.0, 6.75], [4.12, 0.0, 9.68], [6.17, 2.06, 9.71], [6.18, 2.06, 12.63], [4.14, 4.14, 12.58], [4.02, 0.1, 15.47], [6.18, 2.06, 15.55], [6.17, 6.18, 6.89], [4.12, 4.12, 6.75], [4.12, 4.12, 9.68], [6.17, 6.18, 9.71], [6.18, 6.18, 12.56], [4.14, 8.22, 12.58], [4.01, 4.01, 15.47], [6.17, 6.18, 16.29], [6.18, 6.17, 27.81], [4.8, 7.54, 25.86], [6.18, 6.17, 23.86], [4.78, 7.56, 21.89], [6.17, 6.17, 20.01], [4.8, 7.54, 17.94], [0.69, 6.17, 27.81], [7.55, 7.54, 25.86], [0.69, 6.17, 23.86], [7.57, 7.56, 21.89], [0.71, 6.17, 19.9], [7.55, 7.54, 17.94], [3.43, 6.17, 27.81], [2.06, 7.54, 25.86], [3.43, 6.17, 23.86], [2.06, 7.56, 21.84], [3.4, 6.17, 19.9], [2.06, 7.55, 17.69], [6.18, 3.42, 27.81], [4.8, 4.79, 25.86], [6.18, 3.42, 23.86], [4.78, 4.78, 21.89], [6.17, 3.4, 19.9], [4.8, 4.8, 17.94], [0.69, 3.42, 27.81], [7.55, 4.79, 25.86], [0.69, 3.42, 23.86], [7.57, 4.78, 21.89], [0.7, 3.41, 19.75], [7.54, 4.8, 17.94], [3.43, 3.42, 27.81], [2.06, 4.79, 25.86], [3.43, 3.42, 23.86], [2.06, 4.78, 21.84], [3.41, 3.41, 19.75], [2.06, 4.8, 17.69], [6.18, 0.68, 27.81], [4.8, 2.05, 25.86], [6.18, 0.68, 23.86], [4.78, 2.05, 21.84], [6.17, 0.71, 19.9], [4.79, 2.06, 17.69], [0.69, 0.68, 27.81], [7.55, 2.05, 25.86], [0.69, 0.68, 23.86], [7.57, 2.05, 21.84], [0.7, 0.7, 19.75], [7.55, 2.06, 17.69], [3.43, 0.68, 27.81], [2.06, 2.05, 25.86], [3.43, 0.68, 23.86], [2.05, 2.05, 21.8], [3.41, 0.7, 19.76], [2.05, 2.06, 17.6]], "relaxed_positions_A": [[2.06, 2.06, 6.89], [8.24, 0.0, 6.75], [8.24, 0.0, 9.68], [2.06, 2.06, 9.71], [2.06, 2.06, 12.52], [8.22, 4.14, 12.58], [0.08, 0.08, 15.47], [2.06, 2.06, 15.28], [2.06, 6.18, 6.89], [8.24, 4.12, 6.75], [8.24, 4.12, 9.68], [2.06, 6.18, 9.71], [2.06, 6.18, 12.63], [8.22, 8.22, 12.58], [0.08, 4.03, 15.47], [2.06, 6.18, 15.54], [6.17, 2.06, 6.89], [4.12, 0.0, 6.75], [4.12, 0.0, 9.68], [6.17, 2.06, 9.71], [6.18, 2.06, 12.63], [4.14, 4.14, 12.58], [4.03, 0.08, 15.47], [6.18, 2.06, 15.54], [6.17, 6.18, 6.89], [4.12, 4.12, 6.75], [4.12, 4.12, 9.68], [6.17, 6.18, 9.71], [6.18, 6.18, 12.54], [4.14, 8.22, 12.58], [4.03, 4.03, 15.47], [6.18, 6.17, 16.29], [6.17, 6.17, 27.89], [4.8, 7.54, 25.94], [6.17, 6.17, 23.93], [4.78, 7.56, 21.96], [6.18, 6.17, 20.06], [4.8, 7.55, 18.0], [0.68, 6.17, 27.89], [7.55, 7.54, 25.94], [0.68, 6.17, 23.93], [7.57, 7.56, 21.96], [0.72, 6.17, 19.95], [7.55, 7.55, 18.0], [3.43, 6.17, 27.89], [2.06, 7.54, 25.94], [3.43, 6.17, 23.93], [2.06, 7.57, 21.92], [3.39, 6.17, 19.95], [2.06, 7.55, 17.72], [6.17, 3.43, 27.89], [4.8, 4.8, 25.94], [6.17, 3.43, 23.93], [4.78, 4.78, 21.96], [6.17, 3.39, 19.95], [4.8, 4.79, 18.0], [0.68, 3.43, 27.89], [7.55, 4.8, 25.94], [0.68, 3.43, 23.93], [7.57, 4.78, 21.96], [0.7, 3.41, 19.82], [7.55, 4.79, 18.0], [3.43, 3.43, 27.89], [2.06, 4.8, 25.94], [3.43, 3.43, 23.93], [2.06, 4.77, 21.92], [3.41, 3.41, 19.82], [2.06, 4.8, 17.72], [6.17, 0.68, 27.89], [4.8, 2.05, 25.94], [6.17, 0.68, 23.93], [4.78, 2.05, 21.92], [6.17, 0.72, 19.95], [4.8, 2.06, 17.72], [0.68, 0.68, 27.89], [7.55, 2.05, 25.94], [0.68, 0.68, 23.93], [7.57, 2.05, 21.92], [0.7, 0.7, 19.82], [7.55, 2.06, 17.72], [3.43, 0.68, 27.89], [2.06, 2.05, 25.94], [3.43, 0.68, 23.93], [2.06, 2.05, 21.86], [3.41, 0.7, 19.82], [2.06, 2.06, 17.7]], "largest_force_eV_per_A": 0.023}, "notes_on_the_results": {"warnings": ["TbAs has few states at its Fermi level, which its faces, strain or doping can therefore move, and it's calculated without spin–orbit coupling."]}, "run_times": ["structure search with the learned potential PET-MAD and D3 (86 atoms): 121 s on 16 vCPUs (AMD EPYC).", "r²SCAN+rVV10 relaxation of a slab in our DFT code, 3 runs (32 to 86 atoms): 17 to 131 s each on 16 vCPUs (AMD EPYC, Intel Xeon).", "r²SCAN+rVV10 single point of a slab in our DFT code (86 atoms): 358 s on 60 vCPUs (Intel Xeon).", "r²SCAN+rVV10 single point of a slab in our DFT code, 2 runs (32 to 54 atoms): 92 to 195 s each on 16 vCPUs (AMD EPYC, Intel Xeon)."]}